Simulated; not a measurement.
{"formula": "YAgCr2O8", "space_group": "I-4m2", "property": "Bader charges", "method": {"name": "r²SCAN, with Bader's analysis of the density", "program": "our DFT code", "known_error": "In our tests on over 100 crystals, our DFT code's and VASP's mean charges of an element differed by 0.01 e in the median, and by about 0.3 e at most, in perchlorates, where our DFT code's match a calculation with all the electrons."}, "notes": ["Sites are numbered by element in the order of the structure's list, and are given only where an element's atoms differ by 0.05 e or more.", "A Bader charge is not an oxidation state: in a salt it's usually smaller, and in an alloy it also counts how the atoms share the space.", "Our own script averages the atoms' charges, and gives any maximum of the density on a bond between two like atoms of a non-metal or metalloid to those atoms.", "The remaining notes are on the crystal's structure and ground state.", "The gap in r²SCAN is typically 20 to 30% too narrow, by our tests."], "structure": {"cell": {"a": 7.142, "c": 6.282}, "sites": [["Ag", "2a", 0, 0, 0], ["Y", "2c", 0, 0.5, 0.25], ["Cr", "2b", 0, 0, 0.5], ["Cr", "2d", 0, 0.5, 0.75], ["O", "8i", 0.1884, 0, 0.6497], ["O", "8i", 0.322, 0, 0.0827]], "relaxed_in": "r²SCAN", "starting_structure": "a calculated one from the Alexandria database"}, "values": {"mean_charges_e": {"Ag": 0.88, "Y": 2.33, "Cr": 2.19, "O": -0.95}, "charges_of_unlike_sites_e": {"Cr1": 2.22, "Cr2": 2.16}, "mean_basin_volumes_Å3": {"Ag": 15.7, "Y": 12.3, "Cr": 7.0, "O": 14.8}}, "ground_state": {"method": "r²SCAN", "program": "our DFT code", "energy_above_hull_meV_per_atom": 1, "magnetic_order": "none"}, "run_times": {"this_property": ["Our DFT code, r²SCAN single point with Bader charges (12 atoms, 256 k-points): 15 s on 4 vCPUs (AMD EPYC)."]}}